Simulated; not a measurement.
{"formula": "CsNa2Sn2Cl7", "space_group": "Imm2", "property": "relaxed structure and formation energy", "method": {"name": "r²SCAN+rVV10", "program": "dft"}, "notes": ["A learned potential took the relaxation's first steps, and DFT finished it. No distortion of lower symmetry was looked for, except any that an order of spins or orbitals brings, so the crystal may be unstable against one.", "The values with spin–orbit coupling rest on a further run, with no atom moved. All the others leave it out.", "The hull is built from a list of measured and predicted phases of these elements, in the same method. Most of those were relaxed by a learned potential and then loosely by DFT, which in a few left the potential's cell as it was.", "A label such as Cl1 counts that element's sites, in the structure's order.", "The formation energy is relative to bcc Cs, bcc Na, grey Sn and Cl₂ molecules.", "Our list of phases has no other structure of this formula, so none was compared.", "The gap of a halide in r²SCAN+rVV10 is typically 25 to 35% too narrow, by our tests.", "With spin–orbit coupling a gap in r²SCAN+rVV10 is usually too narrow, so it needn't be nearer the real one than the gap without."], "values": {"formation_energy_eV_per_atom": -1.707, "energy_above_hull_meV_per_atom": 40, "cohesive_energy_eV_per_atom": 3.3, "band_gap_eV": 1.87, "gap_is_direct": true, "least_direct_gap_eV": 1.87, "density_g_per_cm3": 3.19, "volume_Å3_per_atom": 28.8, "magnetic_order": "none", "formation_energy_with_spin_orbit_eV_per_atom": -1.702, "band_gap_with_spin_orbit_eV": 1.68, "least_direct_gap_with_spin_orbit_eV": 1.68, "dimensions_of_bonding": 3, "is_polar": true, "nearest_neighbours_Å": {"Sn–Cl": 2.59, "Na–Cl": 2.78, "Cs–Cl": 3.8}, "neighbours": {"Cs": "12 Cl at 3.80 to 3.99 Å [CsCl₁₂ cuboctahedron]", "Na": "6 Cl at 2.78 to 2.89 Å [NaCl₆ octahedron, angles 85 to 99°]", "Sn": "6 Cl at 2.59 to 3.07 Å [SnCl₆ octahedron, uneven bonds, angles 87 to 95°]", "Cl1": "2 Sn at 2.71 Å (178° apart) and 4 Cs (2 at 3.94 and 2 at 3.99 Å)", "Cl2": "2 Sn at 2.78 Å, 1 Na at 2.87 Å and 2 Cs at 3.80 and 3.95 Å", "Cl3": "4 Na (2 at 2.78, 1 at 2.80 and 1 at 2.85 Å) and 1 Sn at 2.86 Å", "Cl4": "2 Sn at 2.59 and 3.07 Å, 1 Na at 2.89 Å and 2 Cs at 3.82 Å"}, "shortest_distances_of_other_pairs_Å": {"Na–Sn": 3.87, "Na–Na": 3.97}, "lowest_mixture_of_other_formulas": [{"formula": "CsSn2Cl5", "space_group": "I4/mcm", "share_of_atoms": 0.667, "formation_energy_eV_per_atom": -1.546, "structure_is_from": "the Materials Project"}, {"formula": "NaCl", "space_group": "Fm-3m", "share_of_atoms": 0.333, "formation_energy_eV_per_atom": -2.147, "structure_is_from": "the Materials Project"}], "energy_above_that_mixture_meV_per_atom": 40}, "structure": {"cell": {"a": 5.564, "b": 21.985, "c": 5.651}, "sites": [["Cs", "2a", 0, 0, 0], ["Na", "4d", 0, 0.251, 0.4768], ["Sn", "4d", 0, 0.3766, 0.997], ["Cl", "2b", 0, 0.5, 1.0073], ["Cl", "4d", 0, 0.1207, 0.4818], ["Cl", "4d", 0, 0.2466, 0.9727], ["Cl", "4d", 0, 0.3814, 0.5398]], "relaxed_in": "r²SCAN+rVV10", "before_relaxation": {"source": "a calculated one from the Alexandria database", "space_group": "Imm2", "cell": {"a": 5.674, "b": 23.034, "c": 5.736}, "sites": [["Cs", "2a", 0, 0, 0], ["Na", "4d", 0, 0.2501, 0.4912], ["Sn", "4d", 0, 0.3787, 0.9873], ["Cl", "2b", 0, 0.5, 0.9772], ["Cl", "4d", 0, 0.1231, 0.4882], ["Cl", "4d", 0, 0.2553, 0.9895], ["Cl", "4d", 0, 0.3771, 0.5246]]}}, "notes_on_the_results": {"notes": ["Through its 6 Cl, Na shares edges with 4 Na and 4 Sn, and corners with 4 Na (Na–Cl–Na 176 to 178°). Through its 6 Cl, Sn shares edges with 4 Na, and corners with 5 Sn (Sn–Cl–Sn 176 to 178°). That count leaves out Cs.", "No moments survive from a start with parallel spins.", "The band gap is direct, at the zone-boundary point k = (0.5, 0.5, 0.5). Here k is in the reciprocal axes of the conventional cell."], "on_the_method": {"known_error": "On compounds with a large volume per atom in our tests, it missed measured formation enthalpies by 0.06 eV per atom and volumes by 1.7% on average. Its competing phases and elements may have used any of our builds. Put on one zero, their energies agreed within 0.13 meV per atom in nine of ten, but about one magnetic run in fifty ended in another state."}}, "run_times": {"relaxation_and_ground_state": ["The learned potential PET-MAD, first guess at the structure, which DFT may not use (12 atoms): 13 s on 4 vCPUs (AMD EPYC).", "r²SCAN+rVV10 single point, 3 runs (12 atoms): from 9 s (24 k-points) to 35 s (147 k-points) on 4 vCPUs (Intel Xeon), summing to 69 s.", "r²SCAN+rVV10 relaxation (12 atoms, 25 k-points, 8 steps): 26 s on 4 vCPUs (Intel Xeon).", "r²SCAN+rVV10 single point with band energies (12 atoms, 32 k-points, bands at 53 k-points): 10 s on 16 vCPUs (Intel Xeon).", "r²SCAN+rVV10 single point with band energies (12 atoms, 32 k-points, bands at 11 k-points): 20 s on 4 vCPUs (Intel Xeon).", "r²SCAN+rVV10+SOC single point with band energies, 2 runs (12 atoms, 24 k-points): 23 s (bands at 10 k-points) and 47 s (with a search for the band edges over many further k-points) on 16 vCPUs (Intel Xeon).", "Together these used 30 vCPU-minutes."]}}